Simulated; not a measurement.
{"material": "SrZrO₃/Y₀.₅Bi₀.₅LuO₃ on Ca₀.₅Pb₀.₅SnO₃(001)", "family": "junctions of perovskite oxides", "design": {"substrate": "Ca0.5Pb0.5SnO3", "face": "001", "first": "SrZrO3", "second": "Y0.5Bi0.5LuO3"}, "junction": "SrZrO₃/Y₀.₅Bi₀.₅LuO₃ on Ca₀.₅Pb₀.₅SnO₃(001)", "structure": "perovskite", "substrate": "Ca₀.₅Pb₀.₅SnO₃", "face": "(001)", "method": {"program": "dft", "version": "0.2.0 for most permittivities and relaxations of superlattices", "settings": "PAW at 520 eV. Each layer is relaxed in r²SCAN as a strained bulk crystal. Its band edges are those of a dielectric-dependent hybrid, which is PBE0 with its share of exact exchange set once to the inverse of the layer's electronic permittivity in r²SCAN. r²SCAN adds the shifts from a finer k-mesh and from spin–orbit coupling. The potentials at the atoms of an r²SCAN superlattice line up the two layers, whose middles are held while the interfaces relax, and the barriers are the mean of its two interfaces'."}, "check_against_measurements": {"summary": "The barrier for holes was compared with five measured junctions (Schafranek et al., 2011; Treske et al., 2015; Baniecki et al., 2017; Kim et al., 2019; Hoffmann et al., 2026), which are too few for a verdict. Two of the five are photoemission values that their authors think 0.3 and 0.4 eV too small, and two more junctions were left out since laboratories disagree. Its mean error was 0.58 eV in a value, more than the measured values' mean size of 0.34 eV, and 0.43 eV in a change between two junctions, which beats predicting no change (0.73 eV) only through one of the five. Two barriers calculated as 1.1 eV were measured as 0.16 and 0.30 eV, and one calculated as −0.54 eV as 0.15 eV. HSE06, which hadn't been chosen beforehand, did better on the same five, with 0.37 eV in a value and 0.16 eV in a change. The barrier for electrons did worse than predicting no change, with a mean error of 1.2 eV on six junctions, whose values were derived from valence offsets and gaps, or from tunnelling fits that their authors call underestimates (Kim et al., 2017 and 2019; Cho et al., 2021). Alloys and the gaps are unchecked.", "properties": {"barrier for holes": {"bar": "missed, with too few cases, an error in a change of 0.43 eV, against a bar of 0.35 and 0.73 for predicting no change, and an error in a value of 0.58 eV, against a bar of 0.17", "least_change_taken_as_resolved": "0.75 eV"}}, "failed": {"barrier for electrons": "an error in a change of 0.83 eV, against a bar of 0.13 and 0.27 for predicting no change"}}, "warnings": "An alloy is one small ordered cell, the interfaces are undoped, and the atoms don't vibrate. Whether a layer could be grown, or would relax its strain, separate or take another structure, is untested. Each bulk layer keeps a centre of inversion, so a ferroelectric is calculated unpolarised. The superlattice's free planes can polarise. In five junctions with a titanate, barring their moves in the plane changed the r²SCAN line-up by up to 0.05 eV. Relaxed in the DFT code's r²SCAN, eleven alloys' lattice constants lay from 0.1% below to 0.8% above the interpolated ones, so an alloy's strains can be out by that much. Two B cations in equal amounts are in rock-salt order, whose gap may be far from a random alloy's. The layers share an AO plane at one interface and a BO₂ plane at the other, and the barriers are the mean of the two. Those planes leave no charge even where the cations' valences differ, so any electron gas is left out.", "definitions": "The barrier for electrons is the second layer's conduction edge less the first's, and that for holes is the first's valence edge less the second's. Of the four methods, the last is the result, and the only one that the check against measurements speaks of. The substrate only sets the lattice in the plane. Strain is positive under tension, against a lattice that in an alloy is interpolated linearly between calculated ones.", "barriers_from_the_first_layer_into_the_second_eV": {"r²SCAN": {"electrons": 0.518, "holes": -1.326}, "HSE06": {"electrons": 0.437, "holes": -1.559}, "dielectric-dependent hybrid": {"electrons": 0.366, "holes": -1.685}, "that hybrid with spin–orbit coupling": {"electrons": -0.138, "holes": -1.699}}, "calculated_alignment": "straddling (type I)", "layers": [{"material": "SrZrO₃", "is_an_ordered_model_of_an_alloy": false, "strains_along_the_cell_vectors_in_the_plane_percent": [-2.34, -2.34], "principal_strains_in_the_plane_percent": [-2.34, -2.34], "strain_along_the_growth_percent": 1.77, "mean_bonds_A": {"Zr–O": 2.085}, "mean_B_O_B_angles_degrees": {"in the plane": 152.6, "across the plane": 160.2}, "electronic_permittivity_r2scan": 4.26, "share_of_exact_exchange": 0.235, "orbitals_of_the_edges_r2scan": {"valence": {"O 2p": 0.978, "Zr 4p": 0.005, "Sr 5s": 0.008}, "conduction": {"O 2p": 0.026, "Zr 4d": 0.974}}, "gap_eV": {"r²SCAN": 4.231, "HSE06": 5.282, "dielectric-dependent hybrid": 5.893, "that hybrid with spin–orbit coupling": 5.872}, "structure_before_relaxing_A": {"symbols": ["O", "O", "O", "O", "O", "O", "O", "O", "O", "O", "O", "O", "Zr", "Zr", "Zr", "Zr", "Sr", "Sr", "Sr", "Sr"], "cell": [[5.676, 0.0, 0.0], [0.0, 5.676, 0.0], [0.0, 0.0, 8.337613]], "positions": [[1.2771, 1.5609, -0.208425], [4.1151, 1.2771, 0.208425], [1.5609, 4.3989, -0.208425], [4.3989, 4.1151, 0.208425], [0.28382, 0.0, 2.084403], [2.55418, 2.838, 2.084403], [1.2771, 1.5609, 4.377232], [4.1151, 1.2771, 3.960381], [1.5609, 4.3989, 4.377232], [4.3989, 4.1151, 3.960381], [-0.28382, 0.0, 6.25321], [3.12182, 2.838, 6.25321], [0.0, 0.0, 0.0], [2.838, 2.838, 0.0], [0.0, 0.0, 4.168807], [2.838, 2.838, 4.168807], [2.838, 0.0, 2.084403], [0.0, 2.838, 2.084403], [2.838, 0.0, 6.25321], [0.0, 2.838, 6.25321]]}, "structure_after_relaxing_A": {"symbols": ["O", "O", "O", "O", "O", "O", "O", "O", "O", "O", "O", "O", "Zr", "Zr", "Zr", "Zr", "Sr", "Sr", "Sr", "Sr"], "cell": [[5.676, 0.0, 0.0], [0.0, 5.676, 0.0], [0.0, 0.0, 8.36541]], "positions": [[1.133997, 1.704051, 8.087863], [3.971997, 1.133949, 0.277548], [1.704003, 4.542051, 8.087863], [4.542003, 3.971949, 0.277548], [0.355123, 0.086813, 2.091353], [2.482877, 2.924813, 2.091353], [1.133997, 1.704051, 4.460253], [3.971997, 1.133949, 3.905158], [1.704003, 4.542051, 4.460253], [4.542003, 3.971949, 3.905158], [5.320877, -0.086813, 6.274058], [3.193123, 2.751187, 6.274058], [0.0, -0.0, 0.0], [2.838, 2.838, 0.0], [0.0, -0.0, 4.182705], [2.838, 2.838, 4.182705], [2.858492, -0.163271, 2.091353], [-0.020492, 2.674729, 2.091353], [2.817508, 0.163271, 6.274058], [0.020492, 3.001271, 6.274058]]}}, {"material": "Y₀.₅Bi₀.₅LuO₃", "is_an_ordered_model_of_an_alloy": true, "strains_along_the_cell_vectors_in_the_plane_percent": [-2.46, -2.46], "principal_strains_in_the_plane_percent": [-2.46, -2.46], "strain_along_the_growth_percent": 2.67, "mean_bonds_A": {"Lu–O": 2.201}, "mean_B_O_B_angles_degrees": {"in the plane": 135.8, "across the plane": 136.7}, "electronic_permittivity_r2scan": 4.82, "share_of_exact_exchange": 0.208, "orbitals_of_the_edges_r2scan": {"valence": {"O 2p": 0.783, "Lu 4f": 0.054, "Bi 6s": 0.152}, "conduction": {"O 2s": 0.093, "O 2p": 0.2, "Lu 6s": 0.019, "Lu 5d": 0.148, "Y 4d": 0.047, "Bi 6p": 0.487}}, "gap_eV": {"r²SCAN": 3.424, "HSE06": 4.16, "dielectric-dependent hybrid": 4.573, "that hybrid with spin–orbit coupling": 4.034}, "structure_before_relaxing_A": {"symbols": ["O", "O", "O", "O", "O", "O", "O", "O", "O", "O", "O", "O", "Lu", "Lu", "Lu", "Lu", "Y", "Bi", "Y", "Bi"], "cell": [[5.676, 0.0, 0.0], [0.0, 5.676, 0.0], [0.0, 0.0, 8.352772]], "positions": [[1.2771, 1.5609, -0.208827], [4.1151, 1.2771, 0.208827], [1.5609, 4.3989, -0.208827], [4.3989, 4.1151, 0.208827], [0.283789, 0.0, 2.088193], [2.554211, 2.838, 2.088193], [1.2771, 1.5609, 4.385213], [4.1151, 1.2771, 3.967559], [1.5609, 4.3989, 4.385213], [4.3989, 4.1151, 3.967559], [-0.283789, 0.0, 6.264579], [3.121789, 2.838, 6.264579], [0.0, 0.0, 0.0], [2.838, 2.838, 0.0], [0.0, 0.0, 4.176386], [2.838, 2.838, 4.176386], [2.838, 0.0, 2.088193], [0.0, 2.838, 2.088193], [2.838, 0.0, 6.264579], [0.0, 2.838, 6.264579]]}, "structure_after_relaxing_A": {"symbols": ["O", "O", "O", "O", "O", "O", "O", "O", "O", "O", "O", "O", "Lu", "Lu", "Lu", "Lu", "Y", "Bi", "Y", "Bi"], "cell": [[5.676, 0.0, 0.0], [0.0, 5.676, 0.0], [0.0, 0.0, 8.448669]], "positions": [[1.092012, 1.741123, 7.776544], [3.844711, 1.024727, 0.584819], [1.831289, 4.651273, 7.86385], [4.583988, 3.934877, 0.672125], [0.810891, 0.229331, 2.112167], [2.094647, 3.213598, 2.112167], [1.092012, 1.741123, 4.896459], [3.844711, 1.024727, 3.639515], [1.831289, 4.651273, 4.809154], [4.583988, 3.934877, 3.552209], [4.865109, -0.229331, 6.336502], [3.581353, 2.462402, 6.336502], [0.0, -0.0, 0.0], [2.838, 2.838, 0.0], [0.0, -0.0, 4.224334], [2.838, 2.838, 4.224334], [2.938969, -0.282539, 2.112167], [-0.086904, 2.61779, 2.112167], [2.737031, 0.282539, 6.336502], [0.086904, 3.05821, 6.336502]]}}], "superlattice": {"thicknesses_A": {"SrZrO₃": 23.0, "Y₀.₅Bi₀.₅LuO₃": 27.5}, "atoms_held": [1, 3, 6, 8, 11, 14, 17, 20, 23, 26, 29, 31, 34, 36, 39, 42, 45, 48, 51, 53, 56, 59, 63, 66, 70, 73, 76, 79, 82, 85, 89, 92, 95, 98, 102, 105, 108, 111, 115, 118], "structure_before_relaxing_A": {"symbols": ["O", "O", "O", "O", "O", "O", "O", "O", "O", "O", "O", "O", "O", "O", "O", "O", "O", "O", "O", "O", "O", "O", "O", "O", "O", "O", "O", "O", "O", "O", "O", "O", "O", "Zr", "Zr", "Zr", "Zr", "Zr", "Zr", "Zr", "Zr", "Zr", "Zr", "Zr", "Sr", "Sr", "Sr", "Sr", "Sr", "Sr", "Sr", "Sr", "Sr", "Sr", "Sr", "O", "O", "O", "O", "O", "O", "O", "O", "O", "O", "O", "O", "O", "O", "O", "O", "O", "O", "O", "O", "O", "O", "O", "O", "O", "O", "O", "O", "O", "O", "O", "O", "O", "O", "O", "O", "O", "O", "O", "Lu", "Lu", "Lu", "Lu", "Lu", "Lu", "Lu", "Lu", "Lu", "Lu", "Lu", "Lu", "Lu", "Y", "Y", "Y", "Bi", "Bi", "Bi", "Y", "Y", "Y", "Y", "Bi", "Bi", "Bi"], "cell": [[5.676, 0.0, 0.0], [0.0, 5.676, 0.0], [0.0, 0.0, 50.463052]], "positions": [[1.133997, 1.704051, 50.185504], [1.133997, 1.704051, 8.087863], [1.133997, 1.704051, 16.453273], [3.971997, 1.133949, 8.642958], [3.971997, 1.133949, 17.008368], [1.704003, 4.542051, 50.185504], [1.704003, 4.542051, 8.087863], [1.704003, 4.542051, 16.453273], [4.542003, 3.971949, 8.642958], [4.542003, 3.971949, 17.008368], [0.355123, 0.086813, 2.091353], [0.355123, 0.086813, 10.456763], [0.355123, 0.086813, 18.822173], [2.482877, 2.924813, 2.091353], [2.482877, 2.924813, 10.456763], [2.482877, 2.924813, 18.822173], [1.133997, 1.704051, 4.460253], [1.133997, 1.704051, 12.825663], [1.133997, 1.704051, 21.191073], [3.971997, 1.133949, 3.905158], [3.971997, 1.133949, 12.270568], [3.971997, 1.133949, 20.635978], [1.704003, 4.542051, 4.460253], [1.704003, 4.542051, 12.825663], [1.704003, 4.542051, 21.191073], [4.542003, 3.971949, 3.905158], [4.542003, 3.971949, 12.270568], [4.542003, 3.971949, 20.635978], [5.320877, 5.589187, 6.274058], [5.320877, 5.589187, 14.639468], [3.193123, 2.751187, 6.274058], [3.193123, 2.751187, 14.639468], [3.193123, 2.751187, 23.004878], [0.0, 0.0, -0.0], [0.0, 0.0, 8.36541], [0.0, 0.0, 16.73082], [2.838, 2.838, 8.36541], [2.838, 2.838, 16.73082], [0.0, 0.0, 4.182705], [0.0, 0.0, 12.548115], [0.0, 0.0, 20.913525], [2.838, 2.838, 4.182705], [2.838, 2.838, 12.548115], [2.838, 2.838, 20.913525], [2.858492, 5.512729, 2.091353], [2.858492, 5.512729, 10.456763], [2.858492, 5.512729, 18.822173], [5.655508, 2.674729, 2.091353], [5.655508, 2.674729, 10.456763], [5.655508, 2.674729, 18.822173], [2.817508, 0.163271, 6.274058], [2.817508, 0.163271, 14.639468], [0.020492, 3.001271, 6.274058], [0.020492, 3.001271, 14.639468], [0.020492, 3.001271, 23.004878], [1.092012, 1.741123, 24.44492], [1.092012, 1.741123, 32.893589], [1.092012, 1.741123, 41.342258], [3.844711, 1.024727, 25.701864], [3.844711, 1.024727, 34.150533], [3.844711, 1.024727, 42.599202], [3.844711, 1.024727, 0.584819], [1.831289, 4.651273, 24.532226], [1.831289, 4.651273, 32.980895], [1.831289, 4.651273, 41.429564], [4.583988, 3.934877, 25.78917], [4.583988, 3.934877, 34.237839], [4.583988, 3.934877, 42.686508], [4.583988, 3.934877, 0.672125], [0.810891, 0.229331, 27.229212], [0.810891, 0.229331, 35.677881], [0.810891, 0.229331, 44.12655], [2.094647, 3.213598, 27.229212], [2.094647, 3.213598, 35.677881], [2.094647, 3.213598, 44.12655], [1.092012, 1.741123, 30.013504], [1.092012, 1.741123, 38.462173], [1.092012, 1.741123, 46.910842], [3.844711, 1.024727, 28.75656], [3.844711, 1.024727, 37.205229], [3.844711, 1.024727, 45.653898], [1.831289, 4.651273, 29.926199], [1.831289, 4.651273, 38.374868], [1.831289, 4.651273, 46.823537], [4.583988, 3.934877, 28.669254], [4.583988, 3.934877, 37.117923], [4.583988, 3.934877, 45.566592], [4.865109, 5.446669, 23.004878], [4.865109, 5.446669, 31.453547], [4.865109, 5.446669, 39.902216], [4.865109, 5.446669, 48.350885], [3.581353, 2.462402, 31.453547], [3.581353, 2.462402, 39.902216], [3.581353, 2.462402, 48.350885], [0.0, 0.0, 25.117045], [0.0, 0.0, 33.565714], [0.0, 0.0, 42.014383], [2.838, 2.838, 25.117045], [2.838, 2.838, 33.565714], [2.838, 2.838, 42.014383], [2.838, 2.838, 0.0], [0.0, 0.0, 29.341379], [0.0, 0.0, 37.790048], [0.0, 0.0, 46.238717], [2.838, 2.838, 29.341379], [2.838, 2.838, 37.790048], [2.838, 2.838, 46.238717], [2.938969, 5.393461, 27.229212], [2.938969, 5.393461, 35.677881], [2.938969, 5.393461, 44.12655], [5.589096, 2.61779, 27.229212], [5.589096, 2.61779, 35.677881], [5.589096, 2.61779, 44.12655], [2.737031, 0.282539, 23.004878], [2.737031, 0.282539, 31.453547], [2.737031, 0.282539, 39.902216], [2.737031, 0.282539, 48.350885], [0.086904, 3.05821, 31.453547], [0.086904, 3.05821, 39.902216], [0.086904, 3.05821, 48.350885]]}, "structure_after_relaxing_A": {"symbols": ["O", "O", "O", "O", "O", "O", "O", "O", "O", "O", "O", "O", "O", "O", "O", "O", "O", "O", "O", "O", "O", "O", "O", "O", "O", "O", "O", "O", "O", "O", "O", "O", "O", "Zr", "Zr", "Zr", "Zr", "Zr", "Zr", "Zr", "Zr", "Zr", "Zr", "Zr", "Sr", "Sr", "Sr", "Sr", "Sr", "Sr", "Sr", "Sr", "Sr", "Sr", "Sr", "O", "O", "O", "O", "O", "O", "O", "O", "O", "O", "O", "O", "O", "O", "O", "O", "O", "O", "O", "O", "O", "O", "O", "O", "O", "O", "O", "O", "O", "O", "O", "O", "O", "O", "O", "O", "O", "O", "O", "Lu", "Lu", "Lu", "Lu", "Lu", "Lu", "Lu", "Lu", "Lu", "Lu", "Lu", "Lu", "Lu", "Y", "Y", "Y", "Bi", "Bi", "Bi", "Y", "Y", "Y", "Y", "Bi", "Bi", "Bi"], "cell": [[5.676, 0.0, 0.0], [0.0, 5.676, 0.0], [0.0, 0.0, 50.463052]], "positions": [[1.094938, 1.650064, 49.881881], [1.133997, 1.704051, 8.087863], [1.137935, 1.697951, 16.453303], [3.971997, 1.133949, 8.642958], [3.98614, 1.151021, 17.027525], [1.751463, 4.641967, 49.920101], [1.704003, 4.542051, 8.087863], [1.699811, 4.539296, 16.437037], [4.542003, 3.971949, 8.642958], [4.529183, 3.980367, 17.008324], [0.355943, 0.098495, 2.049072], [0.355123, 0.086813, 10.456763], [0.387681, 0.070635, 18.83338], [2.449891, 2.950345, 2.116885], [2.482877, 2.924813, 10.456763], [2.438969, 2.960358, 18.837192], [1.133867, 1.693204, 4.463467], [1.133997, 1.704051, 12.825663], [1.242134, 1.614002, 21.29701], [3.979448, 1.14273, 3.899833], [3.971997, 1.133949, 12.270568], [4.025721, 1.178951, 20.505587], [1.695067, 4.544137, 4.471351], [1.704003, 4.542051, 12.825663], [1.748393, 4.581605, 21.397557], [4.536323, 3.975488, 3.912565], [4.542003, 3.971949, 12.270568], [4.580654, 3.962739, 20.55133], [5.317077, 5.591215, 6.268445], [5.320877, 5.589187, 14.639468], [3.190504, 2.749573, 6.276897], [3.193123, 2.751187, 14.639468], [3.384164, 2.528888, 22.920641], [-0.081186, -0.039553, -0.05996], [0.0, 0.0, 8.36541], [0.004066, -0.008163, 16.744048], [2.838, 2.838, 8.36541], [2.828335, 2.840027, 16.740713], [-0.006241, -0.008123, 4.180938], [0.0, 0.0, 12.548115], [-0.050567, 0.011881, 20.9491], [2.826124, 2.838667, 4.177111], [2.838, 2.838, 12.548115], [2.884041, 2.867293, 20.941533], [2.825788, 5.513845, 2.133525], [2.858492, 5.512729, 10.456763], [2.856224, 5.517666, 18.807515], [5.652408, 2.640442, 2.157024], [5.655508, 2.674729, 10.456763], [5.640837, 2.643946, 18.78442], [2.81405, 0.166329, 6.281277], [2.817508, 0.163271, 14.639468], [0.014677, 2.998069, 6.280925], [0.020492, 3.001271, 14.639468], [0.081826, 3.086442, 22.971841], [1.236916, 1.597747, 24.402435], [1.092012, 1.741123, 32.893589], [1.097408, 1.735656, 41.335341], [3.859968, 0.980376, 25.626086], [3.844711, 1.024727, 34.150533], [3.868864, 1.040647, 42.61128], [3.87626, 0.961394, 0.262684], [1.792652, 4.575796, 24.436937], [1.831289, 4.651273, 32.980895], [1.82722, 4.643209, 41.414674], [4.650145, 3.871486, 25.670958], [4.583988, 3.934877, 34.237839], [4.562032, 3.958346, 42.707422], [4.762525, 3.812418, 0.250284], [0.83087, 0.211154, 27.21959], [0.810891, 0.229331, 35.677881], [0.853659, 0.236165, 44.12914], [2.103165, 3.222306, 27.201183], [2.094647, 3.213598, 35.677881], [2.097025, 3.216899, 44.130701], [1.103145, 1.738142, 30.007546], [1.092012, 1.741123, 38.462173], [1.15631, 1.692293, 46.98768], [3.848906, 1.033677, 28.726234], [3.844711, 1.024727, 37.205229], [3.943476, 1.06781, 45.611846], [1.818331, 4.63925, 29.935155], [1.831289, 4.651273, 38.374868], [1.910385, 4.673836, 46.827341], [4.565868, 3.963009, 28.598048], [4.583988, 3.934877, 37.117923], [4.601633, 3.940298, 45.583171], [4.936702, 5.52523, 22.934337], [4.863213, 5.443232, 31.440018], [4.865109, 5.446669, 39.902216], [4.933557, 5.465816, 48.362762], [3.58473, 2.464004, 31.441005], [3.581353, 2.462402, 39.902216], [3.57104, 2.469491, 48.313354], [0.059295, 0.010887, 25.116412], [0.0, 0.0, 33.565714], [0.013831, -0.002875, 42.018664], [2.817329, 2.819598, 25.078355], [2.838, 2.838, 33.565714], [2.829777, 2.838353, 42.025059], [2.874368, 2.858536, -0.022887], [0.004286, 0.005826, 29.324429], [0.0, 0.0, 37.790048], [0.070516, -0.013813, 46.222208], [2.843091, 2.843044, 29.322562], [2.838, 2.838, 37.790048], [2.826238, 2.828598, 46.224303], [2.965311, 5.399185, 27.196], [2.938969, 5.393461, 35.677881], [2.984876, 5.388099, 44.144642], [5.597528, 2.635331, 27.184192], [5.589096, 2.61779, 35.677881], [5.560168, 2.603897, 44.130471], [2.7135, 0.311984, 23.026701], [2.734623, 0.283196, 31.449128], [2.737031, 0.282539, 39.902216], [2.746039, 0.303559, 48.399311], [0.097558, 3.059116, 31.448954], [0.086904, 3.05821, 39.902216], [0.046359, 3.020219, 48.424925]]}}, "run_times": ["r²SCAN relaxation of a strained layer in the DFT code, 4 runs (20 atoms): 54 to 145 s each on 16 vCPUs (AMD EPYC, Intel Xeon).", "r²SCAN bands and permittivity of a strained layer in the DFT code, 2 runs (20 atoms): 110 to 203 s each on 16 vCPUs (Intel Xeon).", "r²SCAN, HSE06, dielectric-dependent hybrid and spin–orbit levels of a strained layer in the DFT code, 2 runs (20 atoms): 165 to 503 s each on 16 vCPUs (AMD EPYC, Intel Xeon).", "r²SCAN relaxation of the superlattice (120 atoms): 446 s on 16 vCPUs (Intel Xeon)."]}